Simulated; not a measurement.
{"formula": "Li3Al2", "space_group": "R-3m", "property": "relaxed structure and ground state", "method": {"name": "PBEsol", "program": "VASP 6.6.1", "in_general": "The crystal is relaxed with density functional theory in VASP, a plane-wave PAW code, using PBEsol, a GGA functional, with spin. DFT starts from a learned potential's guess (PET-MAD or PET-OMat) where that lies near the starting structure, and from the starting structure too where the guess goes far. A few collinear magnetic orders are tried wherever a moment survives, and the relaxation keeps the starting symmetry unless such an order lowers it. All this is at 0 K, for perfectly ordered crystals, without zero-point energy, spin–orbit coupling, a Hubbard U or long-range dispersion forces. VASP gives the energies, forces and stresses, and our own optimiser moves the atoms and the cell, with the stress corrected for the finite cutoff."}, "structure": {"cell": {"a": 4.435, "c": 13.978}, "sites": [["Li", "3a", 0, 0, 0], ["Li", "6c", 0, 0, 0.403], ["Al", "6c", 0, 0, 0.1977]], "relaxed_in": "PBEsol", "starting_structure": "a calculated one from the Materials Project", "before_relaxation": {"space_group": "R-3m", "cell": {"a": 4.434, "c": 14.119}, "sites": [["Li", "3a", 0, 0, 0], ["Li", "6c", 0, 0, 0.4022], ["Al", "6c", 0, 0, 0.1964]]}}, "values": {"volume_Å3_per_atom": 15.88, "density_g_per_cm3": 1.56, "formation_energy_eV_per_atom": -0.178, "band_gap_eV": 0.0, "magnetic_order": "none"}, "notes_on_the_results": {"notes": ["Relaxed Li₃Al₂: space group R-3m, 5 atoms in the primitive cell, 15.88 Å³ per atom, 1.56 g/cm³", "Neighbours: Li1 has 6 Li at 2.74 Å and 8 Al (2 at 2.76 and 6 at 3.19 Å). Li2 has 7 Li (1 at 2.71, 3 at 2.74 and 3 at 3.22 Å) and 7 Al (3 at 2.72, 1 at 2.87 and 3 at 3.12 Å). Al has 3 Al at 2.70 Å and 11 Li at 2.72 to 3.19 Å.", "Formation energy: −0.178 eV per atom, from bcc Li (space group Im-3m) and fcc Al (space group Fm-3m).", "Magnetism: no moments survive from a start with parallel spins.", "Band gap (PBEsol): none, so it is a metal. The density of states at the Fermi level, averaged over about 0.1 eV, is 0.19 per eV per atom."]}, "run_times": {"this_calculation": ["VASP, PBEsol single point, 2 runs (5 atoms): 10 s (4×4×4 k-mesh, spin-polarised, light settings) and 11 s (675 k-points) on 16 vCPUs (AMD EPYC).", "The learned potential PET-OMat, finite-difference Hessian to precondition DFT's relaxation, 2 runs (5 atoms): 7 to 10 s each on 4 vCPUs (AMD EPYC).", "VASP, PBEsol relaxation, 2 runs (5 atoms): 25 s (245 k-points, 4 steps) and 30 s (675 k-points, 3 steps) on 16 vCPUs (AMD EPYC).", "VASP, PBEsol single point with band energies (5 atoms, 675 k-points, bands at 165 k-points): 17 s on 16 vCPUs (AMD EPYC).", "Together these used 26 vCPU-minutes."]}}